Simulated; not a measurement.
{"material": "amorphous SiO₂/largely crystalline HfO₂ with an oxide layer of 75% Na and 25% Ga", "family": "dipole layers between amorphous silica and largely crystalline hafnia", "design": {"dopant": "Ga", "codopant": "Na", "share": 75}, "added_cations_1e14_per_cm2": {"Ga": 1.81, "Na": 5.44}, "method": "Learned potentials made this structure. NEP89 quenched the two films, and PET-MAD relaxed them, and then, with every mass set to 25 u, melted the middle of the stack at 5000 K, held it at 3200 K for 4.5 ps, cooled it to 1400 K in 9 ps and then to 100 K, and relaxed it. r²SCAN at 500 eV (PAW, Γ point, dipole correction) then relaxed it for up to 12 steps, towards 0.12 eV/Å. Atoms tagged 0 stayed where the potentials put them, and those tagged 2 moved as one body. The undoped stacks' and crystalline oxides' values were calculated beforehand in the DFT code, with the same PAW files. A threshold shift is the vacuum step of a blank, which is the same stack with a layer of HfO₂, less this stack's.", "check_against_measurements": "This method missed its check: for six elements, differences between mean shifts were 0.32 V off, where 0.25 was allowed and predicting no change gives 0.44. That supports a large change's direction, and not its size. The other quantities are unchecked. No measured shift was compared for Ga. No measured shift was compared for Na.", "limits": "There is no silicon channel, gate metal or fixed charge, and the layer was put at the interface by hand. The potentials have no explicit long-range electrostatics. PET-MAD's energies favour large dipoles more than r²SCAN's do, so it probably exaggerates differences between layers. The slab's free faces can set its gap. The melt's height is fixed by an assumed volume for each oxide, which the added thickness mostly repeats.", "note": "This is one small glass. Its step scatters from glass to glass by 0.6 to 1.2 V, depending on the layer, so only the mean of many is a prediction. A state's shares are as the DFT code divides it among the atoms, and another division would give other shares.", "zero_of_the_shifts": "The blank only adds HfO₂ to HfO₂, which should shift nothing, yet its vacuum step lies 0.26 ± 0.05 V from that of the stack with no layer, for an unknown cause. So the zero of these shifts is unsure by about that much, and those from the blank were mostly more negative than the measured ones.", "threshold_shift_of_all_cells_V": {"mean": -1.174, "standard_error": 0.081, "cells": 125, "mean_from_the_stack_with_no_layer": -0.91}, "r2SCAN": {"vacuum_step_hafnia_less_silica_eV": 1.36, "slab_gap_eV": 2.776, "highest_filled_state_shares": {"Si": 0.0, "O": 0.95, "Hf": 0.05, "Na": 0.0, "Ga": 0.0}, "lowest_empty_state_shares": {"Si": 0.26, "O": 0.69, "Hf": 0.0, "Na": 0.03, "Ga": 0.01}, "threshold_shift_V": -3.277, "largest_force_left_eV_per_angstrom": 0.11, "dopants": {"Ga": {"effective_coordination_number": 4.35, "oxygen_bond_angstrom": 1.891, "share_of_its_oxygens_on_Si": 0.38, "share_of_its_oxygens_on_Hf": 0.62}, "Na": {"effective_coordination_number": 3.57, "oxygen_bond_angstrom": 2.341, "share_of_its_oxygens_on_Si": 0.55, "share_of_its_oxygens_on_Hf": 0.55}}, "Si_O_Si_bridges": 44, "oxygens_on_one_Si": 8, "O_O_bonds": 0}, "structure_from_the_learned_potentials": {"cell_angstrom": [10.5, 10.5, 28.0], "elements": "Si Si O O Si O Si O O O O O Si O O O Si O O O O Si O O Si O O O O O Si O O O O O O Si O O Si O O O Si O O O O O O Si O Si O O O Si O Si Si O Si Si Si Si Si O Si O Si O O O O Hf O Hf O O Hf O O Hf Hf Hf O Hf Hf O Hf O O O O O O O O Hf Hf O O O Hf Hf O Hf O O O O O Hf O O Hf Hf O O O Hf O O O O O Hf O O O Hf Hf O O O O Hf Hf Hf O O O O Na O Na O O O Na Na O Na Ga Ga Na O", "tags": "11101100101010010100111100111001100011101110011100100000011110100000011022212222111112112111122221212221221222112112221111211121112221221121212111111111111111", "positions_angstrom": [[9.55, 9.643, 9.988], [10.393, 4.168, 11.039], [9.75, 8.016, 9.574], [8.092, 8.083, 7.634], [10.488, 2.073, 8.794], [3.94, 0.444, 10.664], [3.524, 4.917, 7.66], [3.116, 3.634, 6.715], [2.136, 9.951, 12.853], [4.098, 6.416, 5.168], [3.05, 2.877, 10.742], [0.769, 2.7, 5.739], [0.095, 3.552, 14.155], [2.774, 8.664, 6.138], [2.64, 6.227, 7.301], [7.456, 1.833, 9.763], [5.498, 5.743, 5.8], [10.188, 2.781, 10.225], [1.29, 6.825, 5.212], [4.812, 10.078, 5.732], [2.539, 8.909, 10.252], [2.785, 4.481, 10.683], [6.844, 4.245, 10.609], [0.111, 3.915, 12.577], [6.309, 0.128, 5.926], [5.06, 5.32, 7.307], [5.314, 8.85, 9.886], [3.252, 5.233, 11.996], [3.478, 4.89, 9.266], [6.863, 2.955, 7.369], [2.055, 2.389, 6.695], [5.038, 2.074, 8.932], [1.316, 2.556, 14.491], [10.346, 6.828, 7.553], [1.585, 2.335, 8.253], [8.13, 5.674, 8.647], [7.159, 1.143, 14.738], [6.975, 2.678, 11.102], [5.463, 2.273, 11.518], [6.619, 6.899, 5.744], [7.588, 2.506, 14.013], [9.997, 0.463, 9.007], [6.468, 8.849, 12.318], [3.594, 10.123, 8.167], [2.75, 7.057, 5.907], [9.083, 3.022, 14.531], [9.18, 5.28, 10.969], [7.934, 9.58, 10.28], [6.418, 1.572, 5.167], [9.166, 7.465, 5.312], [7.902, 2.382, 12.362], [3.431, 10.082, 6.561], [10.021, 4.987, 5.802], [7.791, 7.989, 6.027], [2.642, 0.963, 6.197], [6.151, 4.342, 5.193], [6.517, 0.387, 7.511], [1.586, 9.06, 11.692], [0.09, 9.667, 11.226], [3.879, 9.645, 9.704], [4.335, 1.974, 10.389], [9.66, 3.036, 7.722], [7.731, 5.514, 10.232], [9.029, 7.041, 8.473], [10.364, 6.546, 5.942], [6.956, 3.012, 5.736], [6.589, 1.735, 8.397], [8.534, 3.008, 5.34], [9.867, 3.431, 6.147], [6.479, 3.65, 14.208], [6.691, 8.59, 10.775], [7.341, 9.453, 5.474], [6.13, 7.4, 22.827], [8.522, 9.149, 20.82], [3.322, 0.399, 22.774], [1.938, 3.748, 16.189], [5.8, 2.15, 21.016], [9.939, 0.396, 21.305], [6.129, 0.4, 22.827], [3.272, 9.15, 20.818], [8.009, 7.007, 16.083], [0.532, 4.842, 15.05], [3.713, 4.195, 15.458], [0.717, 1.8, 18.606], [3.706, 8.057, 15.764], [7.273, 9.149, 22.404], [2.503, 2.931, 17.988], [4.282, 2.259, 18.498], [4.688, 7.4, 21.3], [1.207, 4.846, 10.37], [8.775, 9.029, 18.529], [6.801, 5.214, 16.658], [10.073, 7.438, 19.261], [5.8, 5.649, 21.015], [3.272, 2.151, 20.818], [0.88, 0.396, 22.83], [3.272, 5.653, 20.818], [5.374, 1.741, 16.987], [8.57, 3.9, 22.779], [5.734, 6.102, 18.345], [2.025, 5.647, 22.405], [6.129, 3.901, 22.829], [0.55, 9.148, 21.017], [4.726, 6.573, 16.628], [7.274, 5.649, 22.406], [2.025, 2.147, 22.405], [4.773, 9.444, 14.616], [7.274, 2.148, 22.406], [0.88, 3.898, 22.833], [3.32, 3.899, 22.773], [0.253, 2.446, 16.873], [2.189, 8.274, 17.108], [8.521, 2.15, 20.821], [0.536, 6.986, 16.051], [9.665, 8.429, 16.87], [3.321, 7.4, 22.776], [9.937, 7.397, 21.306], [4.688, 3.9, 21.301], [2.053, 0.331, 18.486], [10.192, 3.733, 19.205], [6.915, 6.487, 14.307], [0.143, 5.594, 18.712], [0.549, 5.647, 21.018], [4.553, 9.436, 17.088], [9.491, 5.812, 17.137], [5.094, 4.047, 19.042], [0.549, 2.148, 21.02], [3.309, 9.308, 18.641], [7.441, 10.27, 17.69], [7.321, 7.393, 18.145], [0.881, 7.397, 22.83], [2.026, 9.146, 22.404], [9.937, 3.897, 21.306], [9.558, 7.062, 14.766], [8.57, 7.4, 22.78], [8.571, 0.398, 22.778], [4.616, 0.402, 19.26], [6.167, 10.482, 16.185], [4.689, 0.401, 21.302], [5.466, 5.138, 15.087], [5.8, 9.15, 21.014], [9.805, 0.358, 19.127], [8.521, 5.651, 20.82], [7.083, 8.733, 15.469], [0.785, 0.382, 14.468], [7.165, 6.983, 10.646], [4.069, 0.502, 13.15], [1.483, 7.458, 11.988], [1.56, 5.522, 17.331], [2.049, 7.239, 14.716], [8.882, 6.905, 12.774], [7.354, 1.498, 19.065], [4.541, 7.468, 19.176], [8.747, 3.678, 16.751], [6.035, 8.148, 13.953], [2.751, 6.64, 13.089], [1.506, 7.002, 9.404], [4.437, 6.844, 13.957]]}, "structure_after_r2SCAN": {"cell_angstrom": [10.5, 10.5, 28.0], "elements": "Si Si O O Si O Si O O O O O Si O O O Si O O O O Si O O Si O O O O O Si O O O O O O Si O O Si O O O Si O O O O O O Si O Si O O O Si O Si Si O Si Si Si Si Si O Si O Si O O O O Hf O Hf O O Hf O O Hf Hf Hf O Hf Hf O Hf O O O O O O O O Hf Hf O O O Hf Hf O Hf O O O O O Hf O O Hf Hf O O O Hf O O O O O Hf O O O Hf Hf O O O O Hf Hf Hf O O O O Na O Na O O O Na Na O Na Ga Ga Na O", "tags": "11101100101010010100111100111001100011101110011100100000011110100000011022212222111112112111122221212221221222112112221111211121112221221121212111111111111111", "positions_angstrom": [[9.602, 9.64, 9.988], [10.453, 4.172, 11.013], [9.769, 8.01, 9.563], [8.092, 8.083, 7.634], [10.497, 2.069, 8.796], [4.016, 0.435, 10.66], [3.524, 4.917, 7.66], [3.116, 3.634, 6.715], [2.198, 9.998, 12.852], [4.098, 6.416, 5.168], [3.102, 2.873, 10.748], [0.769, 2.7, 5.739], [0.342, 3.529, 14.1], [2.774, 8.664, 6.138], [2.64, 6.227, 7.301], [7.489, 1.843, 9.731], [5.498, 5.743, 5.8], [10.212, 2.782, 10.218], [1.29, 6.825, 5.212], [4.812, 10.078, 5.732], [2.604, 8.906, 10.263], [2.832, 4.476, 10.675], [6.891, 4.249, 10.623], [0.239, 3.972, 12.537], [6.309, 0.128, 5.926], [5.06, 5.32, 7.307], [5.373, 8.852, 9.805], [3.322, 5.267, 11.944], [3.527, 4.869, 9.254], [6.863, 2.955, 7.369], [2.055, 2.389, 6.695], [5.052, 2.08, 8.934], [1.631, 2.602, 14.34], [10.346, 6.828, 7.553], [1.585, 2.335, 8.253], [8.13, 5.674, 8.647], [7.355, 1.153, 14.669], [7.048, 2.677, 11.095], [5.54, 2.262, 11.518], [6.619, 6.899, 5.744], [7.82, 2.5, 13.957], [10.033, 0.46, 8.99], [6.46, 8.926, 12.248], [3.594, 10.123, 8.167], [2.75, 7.057, 5.907], [9.346, 2.925, 14.449], [9.241, 5.283, 10.925], [7.985, 9.593, 10.245], [6.418, 1.572, 5.167], [9.166, 7.465, 5.312], [8.043, 2.362, 12.289], [3.431, 10.082, 6.561], [10.021, 4.987, 5.802], [7.791, 7.989, 6.027], [2.642, 0.963, 6.197], [6.151, 4.342, 5.193], [6.517, 0.387, 7.511], [1.66, 9.068, 11.72], [0.168, 9.646, 11.192], [3.929, 9.641, 9.7], [4.389, 1.972, 10.414], [9.66, 3.036, 7.722], [7.766, 5.522, 10.243], [9.029, 7.041, 8.473], [10.364, 6.546, 5.942], [6.956, 3.012, 5.736], [6.589, 1.735, 8.397], [8.534, 3.008, 5.34], [9.867, 3.431, 6.147], [6.776, 3.705, 14.134], [6.733, 8.612, 10.736], [7.341, 9.453, 5.474], [6.6, 7.413, 22.726], [8.992, 9.162, 20.718], [3.792, 0.412, 22.673], [2.235, 3.828, 16.078], [6.27, 2.163, 20.915], [10.409, 0.409, 21.204], [6.599, 0.413, 22.726], [3.742, 9.164, 20.716], [8.269, 7.078, 16.021], [0.706, 4.815, 15.014], [3.953, 4.284, 15.262], [1.078, 1.874, 18.482], [3.977, 8.052, 15.754], [7.743, 9.162, 22.303], [2.763, 3.146, 17.917], [4.448, 2.198, 18.44], [5.158, 7.413, 21.199], [1.261, 4.83, 10.308], [9.098, 9.093, 18.478], [7.124, 5.262, 16.561], [10.481, 7.495, 19.145], [6.27, 5.662, 20.914], [3.742, 2.164, 20.717], [1.35, 0.409, 22.729], [3.742, 5.666, 20.717], [5.438, 1.694, 16.837], [9.04, 3.914, 22.678], [6.069, 6.076, 18.277], [2.495, 5.66, 22.304], [6.599, 3.914, 22.728], [1.02, 9.161, 20.916], [5.019, 6.541, 16.56], [7.744, 5.662, 22.304], [2.495, 2.16, 22.304], [4.949, 9.441, 14.581], [7.744, 2.162, 22.304], [1.35, 3.911, 22.732], [3.79, 3.912, 22.672], [0.597, 2.369, 16.712], [2.501, 8.416, 17.092], [8.991, 2.164, 20.72], [0.779, 7.122, 16.045], [9.953, 8.563, 16.78], [3.791, 7.413, 22.675], [10.407, 7.41, 21.204], [5.158, 3.914, 21.2], [2.694, 0.619, 18.387], [10.59, 3.742, 19.076], [7.16, 6.554, 14.206], [0.488, 5.636, 18.63], [1.019, 5.661, 20.917], [4.959, 9.341, 17.055], [9.791, 5.909, 17.095], [5.429, 3.995, 18.935], [1.019, 2.161, 20.919], [3.735, 9.37, 18.597], [7.785, 10.388, 17.647], [7.646, 7.447, 18.066], [1.351, 7.41, 22.729], [2.496, 9.159, 22.303], [10.407, 3.91, 21.205], [9.824, 7.12, 14.733], [9.04, 7.413, 22.679], [9.041, 0.411, 22.677], [5.108, 0.386, 19.167], [6.453, 10.518, 16.188], [5.159, 0.414, 21.201], [5.74, 5.197, 15.004], [6.27, 9.163, 20.913], [10.29, 0.344, 19.01], [8.991, 5.665, 20.719], [7.335, 8.788, 15.378], [1.007, 0.461, 14.703], [7.212, 7.003, 10.627], [4.182, 0.476, 13.177], [1.593, 7.466, 12.02], [1.858, 5.626, 17.203], [2.284, 7.296, 14.703], [9.124, 6.78, 12.793], [7.643, 1.651, 19.012], [4.933, 7.483, 19.083], [9.133, 3.769, 16.641], [6.237, 8.2, 13.911], [2.934, 6.666, 13.094], [1.514, 7.016, 9.529], [4.656, 6.847, 13.884]]}, "run_times": ["melt and quench of 2 cells with the learned potential PET-MAD, 64 runs (158 atoms): 2,685 to 6,241 s each on 4 vCPUs (AMD EPYC, Intel Xeon).", "r²SCAN relaxation, 125 runs (158 atoms): 138 to 780 s each on 16 vCPUs (AMD EPYC, Intel Xeon).", "HSE06 single point, 4 runs (158 atoms): 514 to 1,085 s each on 16 vCPUs (AMD EPYC, Intel Xeon)."]}